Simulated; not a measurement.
{"formula": "Gd3Ga5O12", "space_group": "Ia-3d", "property": "Bader charges", "method": {"name": "r²SCAN, with Bader's analysis of the density", "program": "our DFT code", "known_error": "In our tests on over 100 crystals, our DFT code's and VASP's mean charges of an element differed by 0.01 e in the median, and by about 0.3 e at most, in perchlorates, where our DFT code's match a calculation with all the electrons."}, "notes": ["Sites are numbered by element in the order of the structure's list, and are given only where an element's atoms differ by 0.05 e or more.", "A Bader charge is not an oxidation state: in a salt it's usually smaller, and in an alloy it also counts how the atoms share the space.", "Our own script averages the atoms' charges, and gives any maximum of the density on a bond between two like atoms of a non-metal or metalloid to those atoms.", "The remaining notes are on the crystal's structure and ground state.", "The gap in r²SCAN is typically 20 to 30% too narrow, by our tests.", "r²SCAN can choose the wrong magnetic order, or give one to a crystal that really has none."], "caution": "The crystal's structure or ground state is in some doubt; see the notes after the results.", "structure": {"cell": {"a": 12.376}, "sites": [["Gd", "24c", 0.125, 0, 0.25], ["Ga", "16a", 0, 0, 0], ["Ga", "24d", 0.375, 0, 0.25], ["O", "96h", 0.0286, 0.0539, 0.6493]], "relaxed_in": "r²SCAN", "starting_structure": "a measured one from the Crystallography Open Database"}, "values": {"mean_charges_e": {"Gd": 2.2, "Ga": 1.95, "O": -1.36}, "charges_of_unlike_sites_e": {"Ga1": 2.03, "Ga2": 1.9}, "mean_basin_volumes_Å3": {"Gd": 13.8, "Ga": 8.1, "O": 12.9}}, "ground_state": {"method": "r²SCAN", "program": "our DFT code", "energy_above_hull_meV_per_atom": 0, "magnetic_order": "antiferromagnetic", "kind_of_order_is_decided_in_this_method": false}, "notes_on_the_results": {"notes": ["The remaining notes are on the crystal's structure and ground state.", "The magnetic order is undecided, since the lowest states are too close to rank with confidence.", "The gap depends on the order: in r²SCAN and on the same k-points, another state, with a net moment of 7.0 μB per formula unit, has a gap that is 0.07 eV narrower."]}, "run_times": {"this_property": ["Our DFT code, r²SCAN single point with Bader charges (80 atoms, 4×4×4 k-mesh, spin-polarised): 6.4 min on 16 vCPUs (AMD EPYC)."]}}